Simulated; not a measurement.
{"formula": "Ba3Co2RuO9", "space_group": "Cm", "property": "band gap and magnetic moments under pressure", "method": {"name": "r²SCAN+U (U = 2.3 eV on Co), from cells of slightly less and more volume with the shape and atoms relaxed, at 0 K", "program": "dft", "known_error": "In our tests of r²SCAN on nine mostly stiff crystals without moments, the gap's dE/d ln V was on average 1.0 eV from the measured one and its dE/dP 7 meV per GPa, though a soft crystal's error per GPa can be many times that, and those tests say nothing of a magnet's slopes."}, "notes": ["The remaining notes are on the crystal's structure and ground state.", "r²SCAN+U can choose the wrong magnetic order, or give one to a crystal that really has none.", "With a U, an order of the d orbitals can distort a crystal far more than it really does."], "caution": "The crystal's structure or ground state is in some doubt; see the notes after the results.", "values": {"gap_slope_with_pressure_meV_per_GPa": -29.5, "gap_slope_with_log_volume_eV": 3.36, "least_direct_gap_slope_with_log_volume_eV": 2.91, "log_moment_slope_with_log_volume": 0.87, "hydrostatic_bulk_modulus_GPa": 114}, "structure": {"cell": {"a": 9.864, "b": 5.681, "c": 7.787, "beta": 114.71}, "sites": [["Ba", "2a", 0, 0, 0], ["Ba", "2a", 0.2104, 0, 0.6295], ["Ba", "2a", 0.4349, 0, 0.2996], ["Co", "2a", 0.7212, 0, 0.1603], ["Co", "2a", 0.8366, 0, 0.5038], ["Ru", "2a", 0.5985, 0, 0.7969], ["O", "2a", 0.5134, 0, 0.9864], ["O", "2a", 0.7202, 0, 0.6573], ["O", "2a", 0.9253, 0, 0.3304], ["O", "4b", 0.2055, 0.2819, 0.3276], ["O", "4b", 0.2375, 0.279, 0.9891], ["O", "4b", 0.4702, 0.2518, 0.6581]], "relaxed_in": "r²SCAN+U (U = 2.3 eV on Co)", "starting_structure": "a guess, made by putting other elements into another crystal's structure, and relaxing or resizing it with learned potentials"}, "ground_state": {"method": "r²SCAN+U", "program": "dft", "energy_above_hull_meV_per_atom": 10, "band_gap_eV": 1.23, "magnetic_order": "antiferromagnetic"}, "notes_on_the_results": {"notes": ["With 2% less and more volume (steps of 0.02 in ln V), and the shape and atoms relaxed, in the same magnetic order, the pressure changes by +2.39 and −2.16 GPa, which is a bulk modulus of 114 GPa. Each 1% of volume changes a by 0.35%, b by 0.36% and c by 0.30%, and the angles too.", "The r²SCAN+U gap changes by −70 meV when squeezed and by +65 meV when stretched, so dE/d ln V is 3.36 eV and dE/dP is −29.5 meV per GPa.", "The least direct gap changes by −60 meV when squeezed and by +56 meV when stretched, so its dE/d ln V is 2.91 eV and its dE/dP is −25.6 meV per GPa.", "The integral of the spin density's size, which is 0.32 μB per atom, changes by −1.79% when squeezed and by +1.68% when stretched, so d ln m/d ln V is 0.87.", "The remaining notes are on the crystal's structure and ground state.", "The crystal's structure is within 0.1 Å of space group R3m.", "The crystal's relaxation began in space group R3m with 15 atoms in the primitive cell, and didn't keep that symmetry.", "Against the structure on which the magnetic orders were first compared, the lowest one's relaxation shifts atoms by up to 0.06 Å.", "The crystal has moments on Ru, which has no U, and in our tests on such compounds the gap in r²SCAN+U was typically a third of HSE06's.", "The ground state leaves out spin–orbit coupling, which is strong on Ru, and can change or remove the moments, and with them the order and any gap."]}, "run_times": {"this_property": ["r²SCAN+U relaxation in a fixed cell, 9 runs (30 atoms, 120 k-points, spin-polarised): from 2.3 min (1 step) to 5.5 min (6 steps) on 16 vCPUs (AMD EPYC), summing to 40 min.", "r²SCAN+U single point with band energies, 3 runs (30 atoms, 120 k-points, bands at 78 k-points, spin-polarised): 2.2 to 3.4 min each on 16 vCPUs (AMD EPYC), summing to 8.1 min.", "Together these used 13 vCPU-hours."]}}